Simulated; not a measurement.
{"formula": "FeRhF6", "space_group": "P-31c", "property": "Bader charges", "method": {"name": "r²SCAN+U (U = 2.5 eV on Fe), with Bader's analysis of the density", "program": "our DFT code", "known_error": "In our tests on over 100 crystals, our DFT code's and VASP's mean charges of an element differed by 0.01 e in the median, and by about 0.3 e at most, in perchlorates, where our DFT code's match a calculation with all the electrons."}, "notes": ["A Bader charge is not an oxidation state: in a salt it's usually smaller, and in an alloy it also counts how the atoms share the space.", "Our own script averages the atoms' charges, and gives any maximum of the density on a bond between two like atoms of a non-metal or metalloid to those atoms.", "The remaining notes are on the crystal's structure and ground state.", "In our tests on five chlorides and bromides, the gap in r²SCAN with a U was up to 1.5 eV too narrow. We have tested no fluoride, whose gap may be several eV too narrow.", "r²SCAN+U can choose the wrong magnetic order, or give one to a crystal that really has none."], "values": {"mean_charges_e": {"Fe": 2.15, "Rh": 1.76, "F": -0.65}, "mean_basin_volumes_Å3": {"Fe": 7.3, "Rh": 11.6, "F": 12.7}}, "structure": {"cell": {"a": 4.902, "c": 9.137}, "sites": [["Fe", "2c", "1/3", "2/3", 0.25], ["Rh", "2b", 0, 0, 0], ["F", "12i", 0.0196, 0.3378, 0.1257]], "relaxed_in": "r²SCAN+U (U = 2.5 eV on Fe)", "starting_structure": "a calculated one from the Alexandria database"}, "ground_state": {"method": "r²SCAN+U", "program": "our DFT code", "energy_above_hull_meV_per_atom": 27, "magnetic_order": "ferromagnetic"}, "notes_on_the_results": {"notes": ["The remaining notes are on the crystal's structure and ground state.", "Another structure of this formula, one built by analogy with a form of NiRhF₆, in space group R-3, lies 5 meV per atom below the crystal."]}, "run_times": {"this_property": ["Our DFT code, r²SCAN+U single point with Bader charges (16 atoms, 256 k-points, spin-polarised): 20 s on 16 vCPUs (AMD EPYC)."]}}